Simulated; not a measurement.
{"formula": "Zr3Fe8In", "space_group": "R3m", "property": "magnetic moments under pressure", "method": {"name": "r²SCAN, from cells of slightly less and more volume with the shape and atoms relaxed, at 0 K", "program": "dft", "known_error": "In our tests of r²SCAN on three strongly magnetic metals, the net moment's fall with pressure was within 12% of the measured one in two of them, but three times too small in YFe₂, and in 29 crystals whose d ln m/d ln V was 1 or more, another meta-GGA found no magnetic order in half, and typically differed by a factor of two in the rest."}, "notes": ["The remaining notes are on the crystal's structure and ground state.", "r²SCAN puts the magnetic metals Cr, Fe and Co too low in energy beside many of their compounds, so one that has been made can seem unstable, most of all where that element is among its competing phases.", "r²SCAN can give a metal moments that are too large, or that the real one lacks, and can choose the wrong order."], "structure": {"cell": {"a": 5.002, "c": 24.546}, "sites": [["Zr", "3a", 0, 0, 0], ["Zr", "3a", 0, 0, 0.1265], ["Zr", "3a", 0, 0, 0.5037], ["Fe", "3a", 0, 0, 0.314], ["Fe", "3a", 0, 0, 0.8136], ["Fe", "9b", 0.1659, 0.8341, 0.3976], ["Fe", "9b", 0.1675, 0.8325, 0.8966], ["In", "3a", 0, 0, 0.6274]], "relaxed_in": "r²SCAN", "starting_structure": "a calculated one from the Alexandria database"}, "values": {"log_moment_slope_with_log_volume": 1.06, "hydrostatic_bulk_modulus_GPa": 134}, "ground_state": {"method": "r²SCAN", "program": "dft", "energy_above_hull_meV_per_atom": 17, "magnetic_order": "ferrimagnetic"}, "notes_on_the_results": {"notes": ["With 2% less and more volume (steps of 0.02 in ln V), and the shape and atoms relaxed, in the same magnetic order, the pressure changes by +2.80 and −2.56 GPa, which is a bulk modulus of 134 GPa. Each 1% of volume changes a by 0.33% and c by 0.34%.", "The integral of the spin density's size, which is 2.09 μB per atom, changes by −2.15% when squeezed and by +2.07% when stretched, so d ln m/d ln V is 1.06. The net moment changes by −0.238 and +0.241 μB per formula unit."]}, "run_times": {"this_property": ["r²SCAN relaxation in a fixed cell, 5 runs (12 atoms, 500 k-points, spin-polarised): from 23 s (2 steps) to 2.0 min (4 steps) on 16 vCPUs, summing to 4.9 min."]}}